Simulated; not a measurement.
{"formula": "La2PdAu3Ga4", "space_group": "P-4m2", "property": "plasma frequency and Fermi velocity", "method": {"name": "r²SCAN", "program": "The DFT code and BoltzTraP2 26.3.1", "known_error": "In our tests on 28 metals, its plasma frequencies missed the measured ones by 13% in the median and were mostly too high, most of all in the magnets Fe and FeSn, at 1.7 and 2.6 times the measured."}, "notes": ["BoltzTraP2 interpolated the bands from 654 irreducible k-points. The sums over the Fermi surface are at 300 K, without spin–orbit coupling. The plasma frequency is Drude's, unscreened. All electrons are taken to have one mean free path λ, which isn't calculated. Correlations that make electrons heavier are left out."], "structure": {"cell": {"a": 4.444, "c": 10.389}, "sites": [["La", "2g", 0, 0.5, 0.2506], ["Pd", "1a", 0, 0, 0], ["Au", "1b", 0.5, 0.5, 0], ["Au", "2g", 0, 0.5, 0.6322], ["Ga", "1c", 0.5, 0.5, 0.5], ["Ga", "1d", 0, 0, 0.5], ["Ga", "2g", 0, 0.5, 0.8768]], "relaxed_in": "r²SCAN", "starting_structure": "a calculated one from the Alexandria database"}, "values": {"plasma_frequency_eV": 4.15, "rms_fermi_velocity_1e5_m_per_s": 5.2, "resistivity_times_mean_free_path_1e-16_ohm_m2": 15.6, "lowest_plasma_frequency_eV": 2.02, "highest_plasma_frequency_eV": 4.88, "resistivity_times_mean_free_path_along_best_axis_1e-16_ohm_m2": 11.4, "resistivity_times_mean_free_path_along_worst_axis_1e-16_ohm_m2": 59.6}, "ground_state": {"method": "r²SCAN", "program": "dft", "energy_above_hull_meV_per_atom": 1, "magnetic_order": "none"}, "notes_on_the_results": {"notes": ["The plasma frequency is 4.88 eV in the ab plane and 2.02 along c, with a root mean square of 4.15. On their own k-mesh, these sums have 0.50 states per eV and atom at the Fermi level.", "The resistivity times λ is 11.4 × 10⁻¹⁶ Ω m² in the ab plane and 59.6 along c, with a harmonic mean of 15.6."]}, "run_times": {"this_property": ["r²SCAN single point with band energies (10 atoms, 256 k-points, bands at 50 k-points): 27 s on 4 vCPUs (AMD EPYC).", "r²SCAN single point with band energies, 6 runs (10 atoms, 256 k-points): from 15 s (bands at 105 k-points) to 44 s (bands at 320 k-points) on 16 vCPUs (AMD EPYC), summing to 3.1 min.", "BoltzTraP2, band interpolation and Boltzmann transport, 4 runs (10 atoms, 7 bands): from 4 s (50 irreducible k-points) to 7 s (654 irreducible k-points) on 4 vCPUs (AMD EPYC), summing to 19 s.", "Together these used 53 vCPU-minutes."]}}